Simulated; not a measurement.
{"formula": "C15H16N4O4", "space_group": "C222_1", "property": "effective masses", "method": {"name": "r²SCAN+rVV10 without spin–orbit coupling or phonons, as the bare bands' conductivity masses, averaged over each edge's carriers at 300 K", "program": "The DFT code and BoltzTraP2 26.3.1"}, "notes": ["A carrier's mass is the harmonic mean over directions.", "The distance to the next band is the least at one k-point, among the states within 0.1 eV of the edge.", "Values are capped at 50 mₑ. A heavier mass is only rough, and the interpolation's noise can make it far too light.", "Coordinates of k are in the reciprocal axes of the conventional cell.", "The remaining notes are on the crystal's structure and ground state.", "In a crystal of molecules, the gap in r²SCAN+rVV10 was typically 35 to 45% narrower than by G₀W₀ in our tests."], "structure": {"cell": {"a": 4.522, "b": 11.986, "c": 26.071}, "sites": [["C", "4b", 0, 0.1797, 0.25], ["C", "8c", -0.0186, 0.245, 0.8436], ["C", "8c", 0.0785, 0.2413, 0.4485], ["C", "8c", 0.103, 0.1264, 0.456], ["C", "8c", 0.0603, 0.0527, 0.0736], ["C", "8c", 0.112, 0.2814, 0.0887], ["C", "8c", 0.2202, 0.2912, 0.6193], ["C", "8c", 0.2509, 0.4074, 0.6117], ["H", "8c", 0.0225, 0.4409, 0.8352], ["H", "8c", 0.0035, 0.1541, 0.842], ["H", "8c", 0.045, 0.0368, 0.9321], ["H", "8c", 0.2076, 0.298, 0.4718], ["H", "8c", 0.1449, 0.3277, 0.2817], ["H", "8c", 0.1729, 0.5032, 0.2471], ["H", "8c", 0.2524, 0.0948, 0.4851], ["H", "8c", 0.1297, 0.3703, 0.0955], ["O", "4b", 0, 0.0763, 0.25], ["O", "4b", 0, 0.4542, 0.25], ["O", "8c", 0.1022, 0.4822, 0.6401], ["N", "8c", 0.1354, 0.3086, 0.8137], ["N", "8c", 0.1755, 0.2426, 0.2811]], "relaxed_in": "r²SCAN+rVV10", "starting_structure": "a measured one from the Crystallography Open Database"}, "values": {"electron_mass_mₑ": 4.1, "electron_masses_by_direction_mₑ": {"along c": 1.8, "along a": 6.2, "along b": "over 50"}, "electron_density_of_states_mass_mₑ": 6.4, "effective_density_of_conduction_states_at_300_K_per_cm3": 4.1e+20, "conduction_bottom_at": "Γ", "distance_to_the_next_conduction_band_eV": 0.0, "hole_mass_mₑ": 8.2, "hole_masses_by_direction_mₑ": {"along a": 2.8, "along c": "over 50", "along b": "over 50"}, "hole_density_of_states_mass_mₑ": 11, "effective_density_of_valence_states_at_300_K_per_cm3": 8.9e+20, "valence_top_at": "zone-boundary point k = (0.5, 0.5, 0)", "distance_to_the_next_valence_band_eV": 0.0}, "ground_state": {"method": "r²SCAN+rVV10", "program": "dft", "energy_above_hull_meV_per_atom": 229, "magnetic_order": "none"}, "notes_on_the_results": {"notes": ["Electrons, whose edge lies at Γ: 1.75 mₑ along c, 6.21 along a and over 260 along b, with a harmonic mean of 4.07. Their density-of-states mass, with all bands and valleys, is 6.44 mₑ. At the edge's own wavevector, the next band lies 0.09 eV higher. Among the states within 0.1 eV of the edge, that vertical distance falls to zero.", "Holes, whose edge lies at the zone-boundary point k = (0.5, 0.5, 0): 2.80 mₑ along a, 110 along c and 3200 along b, with a harmonic mean of 8.19. Their density-of-states mass, with all bands and valleys, is 10.8 mₑ. Two bands meet at the edge, to within 5 meV.", "The remaining notes are on the crystal's structure and ground state.", "Its volume ends 7% smaller than in the measured structure from which it began. The calculation leaves out thermal and zero-point expansion."], "on_the_method": {"known_error": "We have no test on crystals of molecules or on bands as narrow as its electrons' and holes', whose masses depend strongly on the functional, and whose real carriers often hop as small polarons."}}, "run_times": {"this_property": ["r²SCAN+rVV10 single point with band energies, 6 runs (78 atoms, 25 k-points): from 19 s (bands at 2 k-points) to 5.0 min (bands at 320 k-points) on 16 vCPUs (Intel Xeon), summing to 17 min.", "BoltzTraP2, band interpolation and Boltzmann transport (78 atoms, 8 bands, 391 irreducible k-points): 4 s on 4 vCPUs (AMD EPYC).", "Together these used 4.4 vCPU-hours."]}}